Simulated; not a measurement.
{"formula": "Sr2PdPt3Ge4", "space_group": "P-4m2", "property": "electric field gradients and quadrupole couplings", "method": {"name": "r²SCAN", "program": "our DFT code", "known_error": "These runs use's own PAW data, which differ from the ground state's."}, "notes": ["The gradients are for atoms at rest. Vzz is the tensor's principal value of largest size. A coupling is the size of eQVzz/h, for the isotope's tabulated quadrupole moment Q (Stone, IAEA, INDC(NDS)-0833, 2021). A site's number counts its element's sites in the structure's order.", "Spin–orbit coupling is left out, which can move the gradients at and beside Pt. In our tests it moved some heavy elements' by next to nothing, and Bi's in Bi₂Se₃ by over half."], "caution": "Some of these results are doubtful; see the notes after them.", "structure": {"cell": {"a": 4.429, "c": 10.031}, "sites": [["Sr", "2g", 0, 0.5, 0.2532], ["Pd", "1a", 0, 0, 0], ["Pt", "1b", 0.5, 0.5, 0], ["Pt", "2g", 0, 0.5, 0.6228], ["Ge", "1c", 0.5, 0.5, 0.5], ["Ge", "1d", 0, 0, 0.5], ["Ge", "2g", 0, 0.5, 0.8756]], "relaxed_in": "r²SCAN", "starting_structure": "a calculated one from the Alexandria database"}, "values": {"sites": {"Sr": {"Vzz_1e21_V_per_m2": 1.23, "asymmetry": 0.7, "isotope": "87Sr", "quadrupole_coupling_size_MHz": 9.04, "highest_NQR_line_MHz": 1.44}, "Pd": {"Vzz_1e21_V_per_m2": 6.24, "asymmetry": 0.0, "isotope": "105Pd", "quadrupole_coupling_size_MHz": 99.5, "highest_NQR_line_MHz": 29.9}, "Pt1": {"Vzz_1e21_V_per_m2": 9.38, "asymmetry": 0.0, "Vzz_axis": "along c"}, "Pt2": {"Vzz_1e21_V_per_m2": -2.41, "asymmetry": 0.37, "Vzz_axis": "along c (towards a neighbouring Ge)"}, "Ge1": {"Vzz_1e21_V_per_m2": -7.77, "asymmetry": 0.0, "isotope": "73Ge", "quadrupole_coupling_size_MHz": 36.8, "highest_NQR_line_MHz": 6.14}, "Ge2": {"Vzz_1e21_V_per_m2": -7.92, "asymmetry": 0.0, "isotope": "73Ge", "quadrupole_coupling_size_MHz": 37.5, "highest_NQR_line_MHz": 6.25}, "Ge3": {"Vzz_1e21_V_per_m2": 1.6, "asymmetry": 0.5, "isotope": "73Ge", "quadrupole_coupling_size_MHz": 7.59, "highest_NQR_line_MHz": 1.24}}}, "ground_state": {"method": "r²SCAN", "program": "our DFT code", "energy_above_hull_meV_per_atom": 0, "magnetic_order": "none"}, "notes_on_the_results": {"notes": ["At Pt2, a coarser mesh of k-points changes the gradient by 18%.", "By Löwdin's projections in our DFT code, Pt1's d orbitals hold 9.01 electrons, and dxy + dx²−y² − (dxz + dyz)/2 − dz² is −0.09, with z along the axis of Vzz; Pt2's d orbitals hold 8.96 electrons, and dxy + dx²−y² − (dxz + dyz)/2 − dz² is −0.08, with z along the axis of Vzz. These counts move charge from anions to cations, so they compare only between sites with like neighbours, and to about 0.03 electron. A positive imbalance makes Vzz more positive, but uneven p orbitals, which aren't counted, often outweigh it.", "The gradient at Pd, Pt1 and Pt2 is what is left of large parts that cancel. In our repeats of gradients over 0.3 × 10²¹ V/m² that passed our other checks, our DFT code's and VASP's sizes differed by over a quarter at 3 of 36 sites of Pd.", "At Sr, Pd, Ge1, Ge2 and Ge3, a coarser mesh of k-points may change the gradient by up to a quarter, or by 0.04 × 10²¹ V/m² where it is small.", "We haven't compared a gradient at Pt1 and Pt2 with measurement, so the known error doesn't cover it."]}, "run_times": {"this_property": ["Our DFT code, r²SCAN single point with electric field gradients (10 atoms, 2,028 k-points): 95 s on 4 vCPUs (Intel Xeon).", "Our DFT code, r²SCAN single point with electric field gradients on a coarser k-mesh as a check (10 atoms, 968 k-points): 62 s on 4 vCPUs (Intel Xeon).", "Our DFT code, r²SCAN single point (10 atoms, 432 k-points): 45 s on 4 vCPUs (AMD EPYC).", "Together these used 13 vCPU-minutes."]}}